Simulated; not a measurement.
{"formula": "TbScO3", "space_group": "Pnma", "property": "an insulator's quasiparticle gap, as photoemission measures it", "method": {"name": "G₀W₀, starting from the crystal as relaxed in r²SCAN", "program": "dft", "settings": {"start": "PBE"}, "as_run": ["G₀W₀ from PBE, by the DFT code, on the structure that r²SCAN relaxed in the DFT code, with the screening's full dependence on frequency and without spin–orbit coupling or phonons."], "by_quantity": ["band gap, least direct gap: G₀W₀ from PBE"], "in_general": "One step of many-body perturbation theory corrects a starting functional's band edges for screened exchange and correlation. Excitons, phonons and spin–orbit coupling, which usually lower absorption edges, are left out. Started from r²SCAN it averaged 0.1 eV above 24 simple solids' measured gaps, and started from HSE06 0.3, scattering by 0.2. From r²SCAN, shallow filled d levels left gaps too narrow, by 1.4 eV in CuCl and 0.5 in ZnO, probably partly because our basis is incomplete. The DFT code calculates the quasiparticle levels. Our own scripts extrapolate them in plane waves and k-points, interpolate the corrections onto the crystal's denser bands, and for heavy atoms may estimate spin–orbit coupling from its effect in r²SCAN.", "caveats": ["One step of GW depends on its start. From PBE it usually leaves gaps too narrow, most with shallow filled d levels, or where it more than doubles PBE's gap.", "Our PAW files hold the 4f electrons of Tb in the core, as those of a trivalent ion, so its 4f moments and levels are left out unless a method treats that shell by name."]}, "notes": ["G₀W₀ from PBE, by the DFT code, on the structure that r²SCAN relaxed in the DFT code, with the screening's full dependence on frequency and without spin–orbit coupling or phonons.", "The 4f electrons of Tb are held in the core, so this is the gap between the other bands, and any 4f level inside it is missed. There is no harder PAW file with that core, so every run has the usual one for Tb."], "values": {"band_gap_by_G₀W₀_from_PBE_in_eV": 6.98, "least_direct_gap_by_G₀W₀_from_PBE_in_eV": 6.98, "excess_of_the_least_direct_gap_over_the_band_gap_by_G₀W₀_from_PBE_in_eV": 0}, "structure": {"cell": {"a": 5.726, "b": 7.915, "c": 5.434}, "sites": [["Tb", "4c", 0.063, 0.25, 0.4802], ["Sc", "4a", 0, 0, 0], ["O", "4c", 0.4464, 0.25, 0.627], ["O", "8d", 0.1945, 0.5664, 0.6919]], "relaxed_in": "r²SCAN", "starting_structure": "a measured one from the Crystallography Open Database"}, "notes_on_the_results": {"notes": ["Band gap by G₀W₀: 6.98 eV, direct, at Γ. Other k-points, in another valley or along a flat band, lie so near an edge in energy that whether the gap is direct is too close to tell. Taken at face value, the conduction band is about as high at the zone-boundary point k = (0.5, 0, 0.5) as at Γ. Here k is in the reciprocal axes of the conventional cell.", "In PBE, G₀W₀'s two edge states lie 4.68 eV apart. That is 0.15 eV more than PBE's gap, so they aren't both PBE's own band edges. With bare exact exchange in place of PBE's exchange and correlation they would lie 16.5 eV apart, so screening takes back 9.5 eV. The quasiparticles' weights Z are 0.76 at the top and 0.79 at the bottom.", "Convergence: 32 k-points, with the screening and the empty bands cut off at 100 eV, give an unconverged 6.71 eV. Extrapolating the mesh, from 16 and 32 points, changes that by 0.00 eV. Extrapolating the basis, by runs with harder PAW files and cutoffs of up to 260 eV on a coarser mesh, and by a remainder that is fitted to higher cutoffs in small cells, changes it by +0.27 eV. The numerical error is about ±0.07 eV, mostly from the basis."], "on_the_method": {"caveats": ["The numerical error is about ±0.07 eV, mostly from the basis."], "uncertainty_of_the_calculation": {"band gap": "0.07 eV"}}}, "run_times": {"this_calculation": ["G₀W₀@PBE quasiparticle energies with their ground state, 4 runs (20 atoms): from 46 s (2 k-points, 639 bands, 100 eV screening cutoff) to 13 min (16 k-points, 639 bands, 100 eV screening cutoff) on 4 vCPUs (AMD EPYC), summing to 19 min.", "G₀W₀@PBE quasiparticle energies with their ground state, 2 runs (20 atoms): 8.8 min (2 k-points, 2,424 bands, 260 eV screening cutoff) and 14 min (32 k-points, 639 bands, 100 eV screening cutoff) on 16 vCPUs.", "r²SCAN single point with band energies (20 atoms, 36 k-points, bands at 6 k-points): 8 s on 4 vCPUs (AMD EPYC).", "Together these used 7.2 vCPU-hours."]}}